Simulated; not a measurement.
{"formula": "MoRh5Pt6", "space_group": "Immm", "property": "relaxed structure and formation energy", "method": {"name": "r²SCAN", "program": "dft", "known_error": "On alloys and other crystals with few anions or none in our tests, it missed measured formation enthalpies by 0.05 eV per atom and volumes by 1.5% on average. Its competing phases and elements may have used any of our builds. Put on one zero, their energies agreed within 0.13 meV per atom in nine of ten, but about one magnetic run in fifty ended in another state."}, "notes": ["A learned potential took the relaxation's first steps, and DFT finished it. No distortion of lower symmetry was looked for, except any that an order of spins or orbitals brings, so the crystal may be unstable against one.", "The values with spin–orbit coupling rest on a further run, with no atom moved. All the others leave it out.", "The hull is built from a list of measured and predicted phases of these elements, in the same method. Most of those were relaxed by a learned potential and then loosely by DFT, which in a few left the potential's cell as it was.", "In our tests the cohesive energies of 22 transition metals missed by 0.4 eV per atom on average, and a compound carries its elements' errors in proportion.", "The states at the Fermi level are averaged over about 0.1 eV.", "A label such as Rh1 counts that element's sites, in the structure's order.", "The formation energy is relative to bcc Mo, fcc Rh and fcc Pt.", "Our list of phases has no other structure of this formula, so none was compared."], "values": {"formation_energy_eV_per_atom": -0.133, "energy_above_hull_meV_per_atom": 35, "cohesive_energy_eV_per_atom": 5.71, "band_gap_eV": 0.0, "states_at_fermi_level_per_eV_per_atom": 1.18, "unenhanced_sommerfeld_coefficient_mJ_per_K2_per_mol_of_atoms": 2.79, "density_g_per_cm3": 16.88, "volume_Å3_per_atom": 14.6, "magnetic_order": "none", "formation_energy_with_spin_orbit_eV_per_atom": -0.136, "band_gap_with_spin_orbit_eV": 0.0, "states_at_fermi_level_with_spin_orbit_per_eV_per_atom": 1.11, "dimensions_of_bonding": 3, "is_polar": false, "nearest_neighbours_Å": {"Rh–Pt": 2.68, "Mo–Rh": 2.69, "Rh–Rh": 2.69, "Pt–Pt": 2.73}, "neighbours": {"Mo": "4 Rh at 2.69 Å and 8 Pt (4 at 2.72 and 4 at 2.74 Å) [cuboctahedron]", "Rh1": "4 Rh at 2.69 Å and 8 Pt (4 at 2.76 and 4 at 2.77 Å) [cuboctahedron]", "Rh2": "4 Rh (2 at 2.69 and 2 at 2.83 Å) and 8 Pt (2 at 2.73, 4 at 2.76 and 2 at 2.78 Å) [cuboctahedron]", "Rh3": "8 Pt (2 at 2.68, 4 at 2.73 and 2 at 2.80 Å), 2 Mo at 2.69 Å and 2 Rh at 2.83 Å [cuboctahedron]", "Pt1": "6 Rh (2 at 2.68, 2 at 2.73 and 2 at 2.77 Å), 2 Mo at 2.72 Å and 4 Pt at 2.74 Å [cuboctahedron]", "Pt2": "4 Pt (2 at 2.73 and 2 at 2.74 Å), 7 Rh at 2.73 to 2.80 Å and 1 Mo at 2.74 Å [cuboctahedron]"}, "shortest_distances_of_other_pairs_Å": {"Mo–Mo": 3.86}, "lowest_mixture_of_other_formulas": [{"formula": "MoRh2Pt6", "space_group": "P4_2/mnm", "share_of_atoms": 0.609, "formation_energy_eV_per_atom": -0.221, "structure_is_by_analogy": true}, {"formula": "Rh3Pt", "space_group": "I4/mmm", "share_of_atoms": 0.25, "formation_energy_eV_per_atom": -0.023, "structure_is_from": "the Materials Project"}, {"formula": "MoRh6Pt2", "space_group": "Fmm2", "share_of_atoms": 0.141, "formation_energy_eV_per_atom": -0.197, "structure_is_from": "our own calculations"}], "energy_above_that_mixture_meV_per_atom": 35}, "structure": {"cell": {"a": 3.865, "b": 7.803, "c": 11.62}, "sites": [["Mo", "2a", 0, 0, 0], ["Rh", "2d", 0.5, 0, 0.5], ["Rh", "4i", 0, 0, 0.3386], ["Rh", "4j", 0.5, 0, 0.161], ["Pt", "4h", 0, 0.2544, 0.5], ["Pt", "8l", 0, 0.2478, 0.167]], "relaxed_in": "r²SCAN", "before_relaxation": {"source": "a calculated one from the Alexandria database", "space_group": "Immm", "cell": {"a": 3.903, "b": 7.877, "c": 11.706}, "sites": [["Mo", "2a", 0, 0, 0], ["Rh", "2d", 0.5, 0, 0.5], ["Rh", "4i", 0, 0, 0.3382], ["Rh", "4j", 0.5, 0, 0.1618], ["Pt", "4h", 0, 0.2549, 0.5], ["Pt", "8l", 0, 0.2477, 0.1668]]}}, "notes_on_the_results": {"notes": ["No lower state came from starting with parallel or opposed spins."]}, "run_times": {"relaxation_and_ground_state": ["The learned potential PET-MAD, first guess at the structure, which DFT may not use (12 atoms): 14 s on 4 vCPUs (AMD EPYC).", "r²SCAN single point, 18 runs (12 atoms): from 13 s (189 k-points, light settings) to 52 s (189 k-points, spin-polarised, light settings) on 4 vCPUs (AMD EPYC), summing to 8.0 min.", "r²SCAN single point, 6 runs: from 11 s (12 atoms, 540 k-points) to 38 s (24 atoms, 160 k-points, spin-polarised, light settings) on 16 vCPUs (AMD EPYC), summing to 2.6 min.", "r²SCAN relaxation (12 atoms, 288 k-points, 4 steps): 15 s on 16 vCPUs (AMD EPYC).", "r²SCAN single point with band energies (12 atoms, 288 k-points, bands at 192 k-points): 16 s on 16 vCPUs (AMD EPYC).", "r²SCAN single point with density of states (12 atoms, 135 k-points, 1,080-point k-mesh for the density of states): 12 s on 16 vCPUs (AMD EPYC).", "r²SCAN+SOC single point with density of states (12 atoms, 135 k-points, 1,080-point k-mesh for the density of states): 36 s on 16 vCPUs (Intel Xeon).", "Together these used 95 vCPU-minutes."]}}